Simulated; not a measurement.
{"material": "amorphous Al₁₁Te₈₉ oxide", "family": "optical oxide films and glasses", "design": {"base": "Te", "second": "Al", "second_percent": 11, "third": null, "third_percent": 0, "fourth": null, "fourth_percent": 0}, "nominal_atomic_percent": {"Al": 3.74, "O": 66.04, "Te": 30.22}, "method": "One cell of this glass, which learned potentials quenched from the melt and DFT then relaxed. One cell's values scatter about the glass's. Springs kept the hot anions from pairing. So fast a quench leaves more disorder than a real glass has, and the composition may really crystallise or unmix. VASP then calculated the cells in r²SCAN+rVV10 at one k-point, without spin. A cell counts as relaxed if no force is over 0.15 eV/Å. A learned potential proposes how the ions follow a strain or a field, and directions in which it slides are pinned. That can leave one cell's modulus a fifth too high. The moduli are Voigt's averages, an upper bound. Neighbours are counted within 1.32 times the cation's usual distance to its three nearest anions, and their means are over the cations. The mean bond length averages each kind of bond's median. The formation energy is from the elements' crystals and molecules, whose runs had their own cutoff and k-meshes, with no correction. The electrons' responses are plain r²SCAN's. The spectrum is of independent electrons on a finer mesh, with the empty bands raised by HSE06's shift. Tauc's line is fitted where α is 30,000 to 200,000 per cm, and no gap is given where it ends well below the cells' lowest transitions. The index is at 633 nm, from ε∞ in a finite field, with that spectrum's dispersion.", "check_against_measurements": {"summary": "Against measurements on dense films and bulk glasses of oxides and oxynitrides, this method's mean error, and its root-mean-square error in a change, were: density 1% low and 5% (45 cases); Young's modulus 18% low and 21% (29 cases); index 1% high and 3% (34 cases); dielectric constant κ 3% low and 37% (76 cases); Tauc gap 13% low and 23% (31 cases, and 1 with no value). Over amorphous materials of all sorts, they were 1% high and 2% for 50 bond lengths, and 1% high and 13% for 53 coordination numbers. No formation energy or thermal conductivity was compared.", "properties": {"density": {"bar": "met", "least_change_taken_as_resolved": "12%"}, "Young's modulus": {"bar": "missed, with an error in a change of 21% (23% among films), against a bar of 11% and 64% for predicting no change", "least_change_taken_as_resolved": "26%"}, "refractive index": {"bar": "missed, with an error in a change of 4.1% among films, against a bar of 3.5% and 19% for predicting no change", "least_change_taken_as_resolved": "7%"}, "dielectric constant κ": {"bar": "missed, with an error in a change of 37% (45% among films), against a bar of 15% and 90% for predicting no change", "least_change_taken_as_resolved": "57%"}, "Tauc gap": {"bar": "missed, with an error in a change of 23%, against a bar of 9% and 39% for predicting no change", "least_change_taken_as_resolved": "26%"}, "mean bond length": {"bar": "missed, with an error in a change of 2.7% among films, against a bar of 2% and 22% for predicting no change", "least_change_taken_as_resolved": "4%"}, "mean coordination number": {"bar": "missed, with an error in a change of 13% (15% among films), against a bar of 10% and 69% for predicting no change", "least_change_taken_as_resolved": "17%"}}}, "atoms_in_the_cell": {"Al": 4, "O": 66, "Te": 30}, "density_g_per_cm3": 5.252, "youngs_modulus_gpa": 44.372, "mean_coordination": 4.0, "mean_bond_length_angstrom": 1.932, "formation_energy_ev_per_atom": -1.288, "static_dielectric_constant": 19.75, "refractive_index": 2.106, "tauc_gap_ev": 3.542, "bulk_modulus_gpa": 30.747, "shear_modulus_gpa": 17.615, "electronic_dielectric_constant": 4.188, "hse06_gap_between_levels_at_gamma_ev": 3.73, "failures": [], "structure_from_the_learned_potential": {"cubic_cell_side_angstrom": 11.437, "positions_angstrom": {"Al": [[3.085, 7.076, 9.714], [9.307, 10.267, 7.421], [3.696, 10.405, 3.239], [5.676, 2.853, 4.724]], "O": [[10.262, 6.194, 9.969], [3.052, 10.966, 8.203], [6.731, 9.539, 11.157], [5.028, 2.679, 3.089], [7.002, 7.129, 6.942], [9.105, 2.533, 1.88], [0.18, 5.438, 5.288], [8.311, 6.482, 4.32], [2.69, 4.815, 7.729], [7.632, 0.789, 3.31], [10.894, 4.128, 0.47], [9.001, 0.103, 6.226], [11.429, 1.722, 6.259], [5.141, 11.16, 3.73], [1.246, 8.418, 1.211], [1.132, 9.285, 8.491], [2.947, 6.139, 5.441], [4.688, 3.7, 5.916], [5.877, 0.341, 8.967], [3.892, 9.555, 1.73], [3.501, 8.171, 10.987], [8.899, 9.653, 1.448], [8.234, 4.966, 1.482], [1.567, 6.802, 3.278], [5.722, 5.344, 2.022], [10.015, 8.706, 7.191], [4.967, 3.294, 11.221], [1.976, 2.175, 7.916], [0.779, 1.356, 0.477], [0.593, 3.967, 9.4], [10.379, 1.123, 3.98], [0.201, 6.724, 7.581], [3.556, 0.938, 0.917], [6.066, 7.361, 9.447], [8.632, 9.361, 4.068], [10.846, 10.568, 11.272], [4.279, 10.49, 10.642], [2.079, 11.186, 3.158], [1.036, 8.24, 5.715], [6.295, 1.45, 5.565], [10.042, 11.21, 8.745], [1.363, 6.882, 9.98], [2.475, 3.678, 0.494], [3.661, 1.538, 9.722], [6.702, 8.059, 2.23], [3.395, 7.792, 8.111], [3.445, 4.875, 3.26], [3.044, 9.125, 4.302], [7.994, 7.171, 11.18], [5.364, 10.495, 6.535], [9.386, 2.496, 7.771], [3.852, 5.674, 10.416], [1.993, 3.517, 5.416], [2.895, 0.776, 5.717], [9.371, 5.868, 6.775], [5.538, 6.098, 4.861], [7.705, 5.156, 8.752], [7.707, 9.868, 8.107], [5.24, 3.975, 8.778], [10.755, 6.444, 1.714], [7.567, 2.805, 10.247], [10.125, 1.8, 10.278], [0.939, 4.129, 2.866], [0.699, 10.741, 5.323], [7.103, 3.744, 4.006], [8.227, 0.19, 11.024]], "Te": [[7.83, 7.076, 8.792], [1.165, 6.544, 1.35], [0.108, 0.451, 10.166], [6.466, 4.374, 10.173], [7.65, 5.65, 5.836], [6.247, 7.739, 0.185], [11.324, 7.747, 9.193], [1.281, 1.059, 4.693], [9.542, 1.895, 5.916], [3.412, 3.822, 10.134], [5.811, 9.99, 8.3], [1.738, 5.067, 4.258], [1.166, 9.279, 4.058], [2.179, 2.126, 1.516], [2.756, 9.726, 0.254], [1.095, 3.783, 7.28], [4.277, 5.395, 6.645], [3.65, 1.218, 7.534], [4.996, 0.792, 10.883], [10.29, 4.285, 10.067], [10.623, 7.226, 5.957], [4.656, 6.382, 3.216], [8.572, 8.074, 2.767], [9.903, 4.49, 2.134], [6.652, 11.161, 4.829], [8.503, 1.281, 9.24], [2.506, 9.24, 7.203], [6.532, 3.533, 2.177], [9.323, 0.742, 2.437], [8.775, 9.798, 11.02]]}}, "structure_relaxed_by_dft": {"cubic_cell_side_angstrom": 11.643, "positions_angstrom": {"Al": [[3.143, 7.245, 9.942], [9.431, 10.377, 7.563], [3.693, 10.619, 3.265], [5.614, 3.008, 4.865]], "O": [[10.542, 6.257, 10.092], [2.976, 11.19, 8.242], [6.929, 9.619, 11.311], [4.883, 3.187, 3.251], [7.094, 6.955, 7.178], [9.298, 2.639, 2.127], [0.123, 5.465, 5.531], [8.436, 6.67, 4.542], [2.59, 5.012, 7.458], [7.607, 0.842, 3.384], [11.059, 4.135, 0.46], [9.096, 0.047, 6.42], [11.578, 1.517, 6.543], [5.243, 11.099, 3.812], [1.423, 8.575, 1.393], [1.095, 9.429, 8.577], [3.708, 6.757, 5.563], [4.589, 3.735, 6.117], [5.967, 0.207, 9.156], [3.935, 9.891, 1.702], [3.611, 8.241, 11.296], [9.242, 9.722, 1.41], [8.451, 5.118, 1.452], [1.11, 7.106, 3.512], [6.041, 5.763, 2.546], [10.181, 8.841, 7.284], [5.027, 3.406, 11.381], [2.156, 2.258, 7.965], [0.825, 1.287, 0.247], [0.654, 4.013, 9.612], [10.387, 0.936, 4.14], [0.224, 6.872, 7.755], [3.571, 1.035, 0.806], [6.229, 7.392, 9.637], [8.505, 9.637, 4.027], [11.061, 10.73, 11.364], [4.24, 10.637, 10.779], [2.32, 0.087, 3.223], [1.103, 8.273, 5.835], [6.06, 1.456, 5.543], [10.124, 11.338, 8.911], [1.41, 7.133, 10.199], [2.488, 3.673, 0.221], [3.791, 1.545, 9.792], [6.984, 8.268, 2.074], [3.452, 8.085, 8.404], [3.493, 6.147, 2.886], [2.972, 9.264, 4.178], [8.177, 7.234, 11.294], [5.478, 10.6, 6.72], [9.415, 2.422, 7.956], [3.882, 5.75, 10.424], [1.659, 3.363, 5.398], [3.001, 0.821, 5.766], [9.56, 6.053, 6.998], [5.859, 5.749, 5.212], [7.961, 5.176, 9.074], [7.836, 9.954, 8.255], [5.511, 3.987, 8.982], [10.995, 6.557, 1.551], [7.752, 2.774, 10.468], [10.302, 1.747, 10.4], [1.057, 4.596, 2.831], [0.93, 10.79, 5.41], [7.184, 3.681, 4.158], [8.419, 0.102, 11.246]], "Te": [[7.992, 7.078, 8.991], [1.258, 6.649, 1.599], [0.052, 0.392, 10.211], [6.672, 4.344, 10.422], [7.879, 5.637, 5.963], [6.456, 7.825, 0.14], [11.547, 7.838, 9.368], [1.37, 0.889, 4.758], [9.779, 1.785, 6.105], [3.586, 3.888, 10.176], [5.955, 10.079, 8.452], [1.736, 5.23, 4.454], [1.105, 9.159, 4.152], [2.144, 2.163, 1.282], [2.762, 9.772, 0.277], [1.138, 3.745, 7.225], [4.472, 5.513, 6.818], [3.714, 1.182, 7.586], [5.001, 0.694, 10.978], [10.596, 4.341, 10.219], [10.808, 7.285, 6.152], [4.91, 6.884, 3.8], [8.741, 8.322, 2.795], [10.113, 4.677, 2.074], [6.7, 11.442, 4.894], [8.652, 1.268, 9.42], [2.526, 9.397, 7.367], [6.469, 3.922, 2.409], [9.342, 0.833, 2.573], [8.989, 9.955, 11.199]]}}, "run_times": ["melt and quench on the learned potential PET-MAD-S 1.6 (with VASP's single points, to correct its pressure), 6 runs (98 to 103 atoms): 7,873 to 8,431 s each on 4 vCPUs (AMD EPYC).", "r²SCAN+rVV10 relaxation in VASP, 6 runs (98 to 103 atoms): 347 to 2,510 s each on 16 vCPUs (AMD EPYC).", "r²SCAN response to a field in VASP, 4 runs (100 to 103 atoms): 617 to 2,359 s each on 16 vCPUs (AMD EPYC, Intel Xeon).", "r²SCAN+rVV10 force constants in VASP, 4 runs (100 to 103 atoms): 470 to 685 s each on 16 vCPUs (AMD EPYC, Intel Xeon).", "r²SCAN+rVV10 elastic constants in VASP, 6 runs (98 to 103 atoms): 628 to 1,438 s each on 16 vCPUs (AMD EPYC, Intel Xeon).", "HSE06 levels in VASP, 4 runs (100 to 103 atoms): 133 to 230 s each on 16 vCPUs (AMD EPYC).", "r²SCAN optical spectrum in VASP, 4 runs (100 to 103 atoms): 493 to 1,076 s each on 16 vCPUs (AMD EPYC)."]}